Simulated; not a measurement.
{"material": "amorphous Ga₅₅In₂₃Zn₂₂ oxide", "nominal_atomic_percent": {"Ga": 23.01, "In": 9.62, "O": 58.16, "Zn": 9.21}, "how_its_cells_were_made": "The learned potential PET-MAD-S 1.6 cooled 6 melts of about 98 atoms (starting temperature 3200 to 3500 K) at 71 to 76 K/ps, with its pressure corrected to DFT's, to 45% of their starting temperature, and then to 300 K in a few ps. VASP, in r²SCAN+rVV10 without spin, then relaxed each glass's atoms and volume at 0 K. Springs kept the hot anions from pairing. So fast a quench leaves more disorder than a real glass has, and the composition may really crystallise or unmix.", "cell": "Number 4 of 6. One cell's values scatter about the glass's.", "atoms_in_the_cell": {"Ga": 22, "In": 10, "O": 57, "Zn": 9}, "structure": {"method": "A learned potential's quench, last relaxed in r²SCAN+rVV10 by our DFT code.", "cubic_cell_side_angstrom": 10.712, "positions_angstrom": {"Ga": [[10.59, 0.52, 4.71], [6.84, 1.16, 2.36], [8.55, 10.64, 7.29], [2.16, 8.1, 9.42], [4.88, 6.98, 7.13], [6.24, 8.86, 2.44], [2.41, 0.54, 8.66], [4.22, 0.35, 0.72], [5.64, 3.23, 10.7], [3.66, 1.25, 5.6], [3.88, 8.02, 0.92], [2.33, 9.04, 4.27], [7.35, 10.13, 10.48], [9.81, 8.81, 9.42], [4.13, 4.31, 5.41], [9.81, 6.1, 3.74], [10.33, 3.81, 5.72], [8.89, 3.04, 8.12], [8.33, 8.89, 4.48], [6.22, 4.72, 7.92], [0.49, 9.02, 6.96], [4.64, 6.81, 3.75]], "In": [[8.61, 6.24, 6.71], [8.89, 3.98, 0.7], [0.29, 5.89, 9.0], [7.1, 2.68, 5.42], [1.76, 6.16, 6.09], [10.14, 1.16, 10.51], [1.85, 3.13, 0.33], [5.59, 9.75, 5.46], [9.18, 7.16, 1.14], [3.91, 3.26, 2.45]], "O": [[5.41, 1.79, 1.26], [4.98, 4.92, 3.54], [3.99, 6.29, 5.58], [10.31, 10.54, 6.41], [1.29, 1.62, 9.63], [0.44, 7.83, 10.15], [1.13, 10.32, 3.71], [7.63, 9.55, 6.09], [8.1, 0.6, 1.06], [6.62, 6.45, 6.96], [0.05, 2.32, 4.55], [5.81, 9.78, 0.75], [7.1, 2.66, 3.38], [3.79, 2.67, 4.44], [8.07, 4.67, 8.17], [3.98, 3.92, 0.36], [6.21, 10.5, 3.39], [2.92, 7.51, 3.37], [5.25, 7.34, 1.92], [6.86, 4.18, 0.91], [10.52, 2.88, 7.31], [9.61, 5.65, 10.49], [5.66, 3.86, 6.33], [8.55, 4.28, 5.42], [2.49, 4.24, 6.29], [3.26, 9.68, 1.52], [9.81, 8.03, 7.73], [4.73, 5.71, 8.5], [1.62, 9.61, 8.36], [8.59, 5.42, 2.49], [6.74, 10.49, 8.77], [8.82, 2.57, 9.86], [1.71, 4.36, 9.37], [2.06, 6.79, 8.13], [1.38, 8.17, 5.62], [7.97, 1.72, 7.1], [10.58, 2.83, 1.29], [4.04, 0.53, 9.55], [2.06, 4.31, 2.21], [8.33, 8.52, 10.49], [9.09, 7.29, 4.95], [3.92, 8.41, 9.81], [10.59, 5.51, 6.96], [3.59, 10.25, 4.88], [9.06, 10.55, 3.94], [5.47, 1.07, 6.17], [8.11, 8.52, 2.55], [2.66, 6.7, 0.44], [0.05, 10.26, 0.89], [2.64, 1.49, 7.1], [9.36, 10.54, 8.99], [0.05, 7.09, 2.49], [2.79, 1.58, 1.5], [5.89, 3.08, 8.93], [4.68, 8.77, 7.09], [0.41, 5.01, 4.43], [5.98, 8.04, 4.26]], "Zn": [[6.82, 4.61, 2.83], [0.63, 3.38, 3.09], [5.01, 9.57, 8.8], [3.4, 5.43, 9.8], [1.71, 3.17, 7.74], [1.63, 0.0, 1.87], [9.35, 10.09, 2.12], [5.92, 1.43, 8.04], [1.76, 6.29, 2.12]]}}, "density": {"method": "The volume that VASP's r²SCAN+rVV10 gave after the learned potential's quench.", "known_error": "It was 4% from the measured density (root mean square) in 45 oxide glasses and dense films.", "g_per_cm3": 5.65}, "thermal_conductivity": {"method": "Calculated by the harmonic theory of Allen and Feldman, in r²SCAN+rVV10 without spin, by our plane-wave PAW DFT code. That relaxed the cell's atoms again at its volume, to 0.003 eV/Å, and found its force constants by perturbation theory, at 500 eV and Γ. They were interpolated to 4×4×4 wavevectors, with the long-ranged forces of the Born charges. A mode's diffusivity sums its couplings to the others by the heat flux, and we gave that sum's delta function a Gaussian's standard deviation of 1 meV, which is four spacings of the lower half of the modes. The modes have Bose–Einstein statistics, and the structure is frozen at every temperature. Anharmonicity, the long free paths of sound waves, any electrons' heat and a film's interfaces are left out.", "known_error": "It usually reads low, and it failed its check on films. For about 55 bulk oxide glasses at room temperature, it gave a median 0.8 of the measured value, and 0.65 to 1.1 for eight in ten. About a quarter of those were measured as diffusivities, which we multiplied by our own heat capacities. For 19 oxide and nitride films the median was 0.8 too, but that range was 0.5 to 1.6, and it predicted the changes between one laboratory's films no better than assuming none. In–Zn and In–Ga–Zn oxides read 0.45 to 0.75, and no oxide of Hf or Zr could be checked. Other temperatures are nearly unchecked, and the cold values can be much lower still, as Si₃N₄'s was at 100 K.", "at_300_k_w_per_m_k": 0.757, "along_x_y_and_z_at_300_k_w_per_m_k": [0.72, 0.748, 0.803], "by_temperature_w_per_m_k": {"100 K": 0.441, "150 K": 0.571, "200 K": 0.657, "250 K": 0.716, "300 K": 0.757, "400 K": 0.808, "500 K": 0.835, "600 K": 0.852}}, "dielectric_response": {"method": "Perturbation theory in r²SCAN+rVV10 by our DFT code, on a shifted 2×2×2 mesh, with the ions' part from the harmonic modes at Γ. One soft mode can dominate that part in a cell.", "known_error": "These weren't themselves checked against measurements. In 356 oxide cells both constants were a median 2% above those of a method in VASP, whose static constant erred by about 25% against measured oxides. That one was 1.6 to 1.8 times too high for five of nine films with much La or Zr, and only 0.4 to 0.6 of the four highest measured constants, those of Nb₂O₅, SrTa₂O₆, LaLuO₃ and a bismuth borate.", "electronic_dielectric_constant": 3.81, "static_dielectric_constant": 12.7, "mean_born_charges_e": {"Ga": 2.91, "In": 3.2, "O": -2.02, "Zn": 2.12}}, "run_times": ["r²SCAN+rVV10 relaxation, perturbation theory with a field and Allen–Feldman sums in our DFT code (98 atoms): 585 s on 16 vCPUs (AMD EPYC)."]}